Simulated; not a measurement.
{"formula": "ThCl4", "space_group": "I4_1/a", "property": "orbital make-up of the electronic states", "method": {"name": "r²SCAN+rVV10, with Löwdin's projections of the states", "program": "our DFT code", "known_error": "In our tests on 61 crystals, our DFT code and VASP agreed within 0.05 eV on a centre and 1 point on a share nine times in ten, but another choice of orbitals often changes a share by 10 to 60% of itself, and typically moves a centre by 0.1 eV, or by 0.3 for an early metal's d and 0.7 for a metal's p."}, "notes": ["Our DFT code projects the states on free atoms' orbitals, made orthogonal by Löwdin's method, and our own script averages over energy, so counts and shares are approximate.", "A shell's centre is the mean energy of the middle 80% of its filled states, over all its element's atoms, and its marks are the means around their 10% and 90% points. Its count includes its share of the bonds, so a formally empty shell has one too.", "Energies are from the valence-band top, and states are counted down to −12 eV, or −17 for Th 6d and Cl 3p. A shell may have gaps between its marks, so its centre is a mean and needn't be a level. Weight in a distant band can pull a mark far out, and the centre too.", "The shares of the highest filled and the lowest empty state are means over any states that are degenerate with them. Those within 0.3 eV can differ, since a flatter band nearby can outweigh that state.", "In reality the 5f states of Th are much changed by spin–orbit coupling and by correlation, which are left out, so their figures are only a rough guide.", "The rest of the states lies in shells that aren't named, such as most elements' outer s, or in no orbital, as between the atoms. Most metals' empty p shells aren't projected on, so their neighbours' counts and shares take in part of that weight.", "The d shell of Th is wide enough to take in part of the neighbours' states, so its weight in the filled states can be too high.", "The f shell of Th is empty in the free atom, so its count is mixed in from other states, and its weight in the filled states depends much on the projection.", "r²SCAN puts the empty f levels of Th too low, so their share of the lowest empty states can be too high.", "These states are calculated without spin–orbit coupling, which would split Th 5f and Th 6d.", "The remaining notes are on the crystal's structure and ground state.", "The gap of a halide in r²SCAN+rVV10 is typically 25 to 35% too narrow, by our tests."], "structure": {"origin_choice": 2, "cell": {"a": 6.379, "c": 12.963}, "sites": [["Th", "4a", 0, 0.25, 0.125], ["Cl", "16f", 0.1624, 0.0266, 0.2981]], "relaxed_in": "r²SCAN+rVV10", "starting_structure": "a calculated one from the Materials Project"}, "values": {"filled_shells": {"Th 6d": {"electrons_per_atom": 2.0, "centre_eV": null, "lower_mark_eV": null, "upper_mark_eV": -1.4}, "Th 5f": {"electrons_per_atom": 0.6, "centre_eV": -1.51, "lower_mark_eV": -2.6, "upper_mark_eV": -0.6}, "Cl 3p": {"electrons_per_atom": 5.3, "centre_eV": -1.7, "lower_mark_eV": -3.1, "upper_mark_eV": -0.5}}, "shares_within_0.3_eV_of_the_valence_band_top_percent": {"Cl 3p": 96, "Th 5f": 2, "Th 6d": 1, "the rest": 1}, "shares_within_0.3_eV_of_the_conduction_band_bottom_percent": {"Th 5f": 90, "Th 6d": 6, "Cl 3p": 2, "the rest": 2}, "shares_of_the_highest_filled_state_percent": {"Cl 3p": 98, "the rest": 2}, "shares_of_the_lowest_empty_state_percent": {"Th 5f": 90, "Th 6d": 6, "Cl 3p": 1, "the rest": 3}}, "ground_state": {"method": "r²SCAN+rVV10", "program": "our DFT code", "energy_above_hull_meV_per_atom": 0, "magnetic_order": "none"}, "notes_on_the_results": {"notes": ["Part of Th 6d lies far down, among the s bands, which pull its lower mark down to −13.8 eV, and can pull its centre too, which comes out at −4.37 eV, so neither is given as a value."]}, "run_times": {"this_property": ["Our DFT code, r²SCAN+rVV10 single point with density of states (10 atoms, 5×5×5 k-mesh, 10×10×10 k-mesh for the density of states): 15 s on 16 vCPUs (AMD EPYC)."]}}